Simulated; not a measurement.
{"formula": "LiVO2(TeO3)", "space_group": "P2_12_12_1", "property": "point defect", "of": {"defect": "Si on V's site"}, "method": {"name": "HSE06 supercell at one k-point, with the atoms held where r²SCAN left them after a search in PBEsol, and corrected for its size", "program": "VASP 6.6.1, with our DFT code for the band gap and the permittivities, and pydefect 0.10.1 for the correction", "known_error": "Only two deep acceptors' levels were checked, which were 0.06 and 0.13 eV deeper than measured; it binds localised holes less deeply than our study in r²SCAN, by up to 2 eV in the widest gaps."}, "notes": ["Charges from +1 to −1 were calculated, in a supercell of 64 atoms whose images lie 9.8 Å apart. There, at one mean-value k-point, away from Γ, VASP relaxed nine defect structures with PBEsol, and then, with r²SCAN, the best at each charge that the defect held. A relaxation stops, often at its first step in the second functional, once it is predicted to gain under 4 meV more in the first or 8 meV in the second, and that gain is counted. One that runs out of steps may have up to 50 meV left. The size correction (after Kumagai and Oba) uses a static permittivity of 11 to 21 by axis.", "VASP then ran HSE06 on four of the defect's structures and on the perfect cell, with the atoms held. Those are the states that were stable in r²SCAN or might become so, and the hybrid hasn't tested any other charge. The valence-band top is the perfect cell's highest level, moved by r²SCAN's step from its k-point to the true top, and the gap of 4.0 eV is HSE06's by our DFT code. These values leave out spin–orbit coupling, which hardly changes the ground state's gap.", "This Si has no valence electron left to give once the defect's charge is −1, so at +1 the further holes are on the host's atoms. Only the nearest neighbours are listed, so longer bonds may be left out.", "In such a compound of V, HSE06's gap may be too wide as well as too narrow, and the levels' depths err with it.", "The remaining notes are on the crystal's structure and ground state.", "In a chromate or an alkali metal's vanadate, the gap in r²SCAN can be too wide, as four were by 15 to 23% in our tests."], "caution": "Some of these results are doubtful; see the notes after them.", "structure": {"cell": {"a": 5.132, "b": 8.331, "c": 9.577}, "sites": [["Li", "4a", 0.037, 0.1195, 0.0262], ["V", "4a", 0.0419, 0.4767, 0.1482], ["Te", "4a", 0.037, 0.1845, 0.6466], ["O", "4a", 0.1589, 0.508, 0.3094], ["O", "4a", 0.1647, 0.0238, 0.5312], ["O", "4a", 0.1843, 0.6758, 0.0811], ["O", "4a", 0.2156, 0.1006, 0.8077], ["O", "4a", 0.2124, 0.3244, 0.0897]], "relaxed_in": "r²SCAN", "starting_structure": "a calculated one from the Materials Project"}, "values": {"host_band_gap_eV": 4.02, "stable_charges": [1, -1], "transition_levels": [{"charges": "+1/-1", "above_valence_band_eV": 1.15, "below_conduction_band_eV": 2.87}]}, "ground_state": {"method": "r²SCAN", "program": "our DFT code", "energy_above_hull_meV_per_atom": 0, "magnetic_order": "none"}, "notes_on_the_results": {"notes": ["As the Fermi level rises through the gap, the defect's charge goes from +1 to −1. (+1/−1) lies 1.15 eV above the valence-band top and 2.87 eV below the conduction-band bottom. It takes more than one electron at once (negative U), and there the charge 0 lies 0.14 eV higher.", "Counting from the valence-band top, the study from r²SCAN's energies, in the same gap, has (+1/0) unsettled at 0.67 eV; (0/−1) at 1.59 eV. That study's energy at a charge of 0 isn't plain r²SCAN's, whose self-interaction tends to spread a carrier. The trapped hole's energy is taken from its orbital, as calculated in the same structure without that carrier.", "At a charge of −1, it has 5 O at 1.61 to 1.90 Å, where V had 5 O at 1.64 to 2.06 Å. At a charge of +1, it has 5 O at 1.67 to 1.87 Å, where V had 5 O at 1.64 to 2.06 Å, and one O atom has moved 0.9 Å towards the defect's site.", "At a charge of +1, HSE06 leaves a force of 1.0 eV/Å, net of any in the perfect cell, on an atom, so that state might gain up to some tenths of an eV by relaxing. With self-interaction taken out, the study in r²SCAN traps a hole 1.59 eV from the valence-band top, at a charge of 0. Methods can differ by half an eV or more on such a carrier, even on one structure.", "The remaining notes are on the crystal's structure and ground state.", "Learned potentials relaxed some other structures of this formula and put them higher, and DFT didn't calculate them, so one may still be lower."]}, "run_times": {"this_property": ["Our DFT code, r²SCAN single point (32 atoms, 24 k-points): 14 s on 4 vCPUs (Intel Xeon).", "Our DFT code, HSE06 single point (32 atoms, 45 k-points): 3.2 min on 16 vCPUs (Intel Xeon).", "Our DFT code, r²SCAN single point with band energies (32 atoms, 54 k-points, bands at 4 k-points): 7 s on 16 vCPUs (AMD EPYC).", "Our DFT code, r²SCAN DFPT Γ-point phonons, permittivity and Born charges with their ground state (32 atoms, 24 k-points, further k-points of its own for the field's response): 2.3 min on 16 vCPUs (Intel Xeon).", "pydefect, finite-size charge corrections, 17 runs: 2 to 4 s each on 4 vCPUs, summing to 48 s.", "Its runs, timed or not, include those on the perfect crystal, and the semilocal search for the defect's structures."]}}